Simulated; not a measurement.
{"formula": "Ca2SnI6", "space_group": "P-31m", "property": "lattice thermal conductivity", "of": {"temperature_K": 300}, "method": {"name": "the phonons' Boltzmann equation with three-phonon, four-phonon and isotope scattering, and wave-like tunnelling between branches, on forces from r²SCAN+rVV10", "program": "The DFT code, phono3py 4.13 and FourPhonon 1.3, with our own scripts for the force constants", "known_error": "In our test of r²SCAN+rVV10 near 300 K on 14 crystals of layers or chains, and none of molecules, it was typically a factor of 1.4 from the measured value, and mostly too high."}, "notes": ["The crystal is taken as perfectly ordered, and any mixing of its elements on one kind of site, as in a solid solution, would usually lower the conductivity, and greatly if their masses differ widely.", "The conductivity is a mean over directions, for the perfect lattice as it is at 0 K, whether or not that survives to this temperature.", "The force constants were fitted to the forces in 100 randomly displaced supercells, with Born charges found by perturbation theory with r²SCAN.", "Across weak bonds the value is the least sure: in three layered crystals, other random supercells moved it by 11 to 24%, and the ratio of the best direction to the worst by up to 37%.", "The strongest bonds set the cubic forces' share, which says little of a loosely held atom.", "The carriers' medians are weighted by the heat that each mode carries, and that of the free path needn't be the product of the other two. These medians follow whichever modes still carry the heat, so more scattering can raise them.", "The carriers' speed along a direction is only its part that way, and the figures that name no direction are of the mean.", "Branches are counted from the lowest at each wavevector.", "The phonons' mesh has 1,331 wavevectors, and a listed mode's share of the heat is that of all its equivalent wavevectors together. The modes nearest Γ also stand for the longer waves that the mesh misses, so their shares, and those of the lowest frequencies, depend on the mesh. The four-phonon rates are sampled at random, so the lifetime and share of a mode that is scattered mostly that way can be far off.", "Tunnelling between branches is in the conductivity, and is left out of the shares of the heat and of the medians.", "Wavevectors q are in the reciprocal axes of the conventional cell.", "The values leave out spin–orbit coupling.", "The remaining notes are on the crystal's structure and ground state.", "The gap of a halide in r²SCAN+rVV10 is typically 25 to 35% too narrow, by our tests.", "With spin–orbit coupling a gap in r²SCAN+rVV10 is usually too narrow, so it needn't be nearer the real one than the gap without."], "values": {"conductivity_W_per_m_K": 0.96, "conductivity_by_axis_W_per_m_K": {"a": 1.2, "b": 1.2, "c": 0.43}, "isotopically_pure_conductivity_W_per_m_K": 0.97, "conductivity_in_100_nm_grains_W_per_m_K": 0.79, "conductivity_by_axis_within_one_100_nm_grain_W_per_m_K": {"a": 1.0, "b": 1.0, "c": 0.35}, "frequency_below_which_heat_is_carried_in_100_nm_grains_cm-1": {"50%": 31, "90%": 61}, "percent_of_heat_by_the_lowest_three_branches_in_100_nm_grains": 58, "lattice_thermal_diffusivity_mm2_per_s": 0.96, "isochoric_heat_capacity_MJ_per_m3_K": 1.0, "heat_carriers": {"median_free_path_nm": 14, "median_speed_km_per_s": 1.2, "median_lifetime_ps": 11, "percent_of_heat_capacity_that_carries_half_the_heat": 2.9}, "heat_carriers_along_the_best_direction": {"median_speed_km_per_s": 1.0, "median_lifetime_ps": 10, "percent_of_heat_capacity_that_carries_half_the_heat": 2.0}, "heat_carriers_along_the_worst_direction": {"median_speed_km_per_s": 0.75, "median_lifetime_ps": 15, "percent_of_heat_capacity_that_carries_half_the_heat": 0.78}, "frequency_below_which_heat_is_carried_cm-1": {"50%": 28, "90%": 57}, "percent_of_heat_by_frequency_cm-1": {"0 to 10": 10, "10 to 20": 22, "20 to 30": 22, "30 to 40": 19, "40 to 50": 11, "50 to 60": 8, "60 to 70": 2, "70 to 80": 1, "80 to 90": 1, "over 90": 4}, "percent_of_heat_by_branch": {"1": 19, "2": 24, "3": 21, "4": 6, "5": 5, "6": 7, "7 to 27": 18}, "modes_that_carry_the_most_heat": [{"branch": 3, "at": "q = (1/11, 0, 0)", "equivalent_wavevectors": 6, "frequency_cm-1": 12, "speed_km_per_s": 2.6, "lifetime_ps": 54, "percent_of_heat": 3.8}, {"branch": 1, "at": "q = (1/11, 0, 1/11)", "equivalent_wavevectors": 12, "frequency_cm-1": 8, "speed_km_per_s": 1.3, "lifetime_ps": 72, "percent_of_heat": 2.2}, {"branch": 2, "at": "q = (1/11, 0, 1/11)", "equivalent_wavevectors": 12, "frequency_cm-1": 9, "speed_km_per_s": 1.6, "lifetime_ps": 50, "percent_of_heat": 2.2}, {"branch": 3, "at": "q = (1/11, 0, 1/11)", "equivalent_wavevectors": 12, "frequency_cm-1": 14, "speed_km_per_s": 2.4, "lifetime_ps": 19, "percent_of_heat": 2.0}, {"branch": 2, "at": "q = (1/11, 0, 0)", "equivalent_wavevectors": 6, "frequency_cm-1": 8, "speed_km_per_s": 1.7, "lifetime_ps": 54, "percent_of_heat": 1.6}, {"branch": 3, "at": "q = (1/11, 1/11, 0)", "equivalent_wavevectors": 6, "frequency_cm-1": 20, "speed_km_per_s": 2.6, "lifetime_ps": 24, "percent_of_heat": 1.2}, {"branch": 1, "at": "q = (1/11, 0, 0)", "equivalent_wavevectors": 6, "frequency_cm-1": 5, "speed_km_per_s": 1.0, "lifetime_ps": 100, "percent_of_heat": 1.1}, {"branch": 1, "at": "q = (1/11, 0, 2/11)", "equivalent_wavevectors": 12, "frequency_cm-1": 11, "speed_km_per_s": 1.3, "lifetime_ps": 43, "percent_of_heat": 1.0}], "heat_capacity_weighted_anharmonic_linewidth_percent_of_frequency": 2.8, "cubic_forces_at_classical_thermal_displacements_percent_of_harmonic": 26, "four_phonon_percent_of_heat_carrying_phonons_scattering": 19, "tunnelling_percent_of_conductivity": 8}, "structure": {"cell": {"a": 7.774, "c": 6.957}, "sites": [["Ca", "2c", "1/3", "2/3", 0], ["Sn", "1a", 0, 0, 0], ["I", "6k", 0.3384, 0, 0.2565]], "relaxed_in": "r²SCAN+rVV10", "starting_structure": "a calculated one from the Alexandria database"}, "ground_state": {"method": "r²SCAN+rVV10", "program": "dft", "energy_above_hull_meV_per_atom": 0, "magnetic_order": "none"}, "notes_on_the_results": {"notes": ["The conductivity would be 25% higher without four-phonon scattering, and 1% lower in the relaxation-time approximation.", "Our own correction for the longest sound waves, which phono3py's mesh samples poorly, gives 6% of the conductivity.", "The grains' walls are taken to scatter every phonon. The conductivity in grains includes 0.07 W/(m K) of tunnelling, which was calculated again with the walls' scattering added to the modes' widths. The values by axis within one grain include tunnelling.", "Tunnelling isn't calculated again for the mean values without four-phonon scattering and with one isotope of each element, but is held at 0.07 W/(m K).", "By the fitted force constants, the lowest optical mode at Γ is 30 cm⁻¹, with 77% of its kinetic energy on I and 18% on Sn; and the lowest mode of the waves that double the cell, at A, is 18 cm⁻¹, moving the atoms mostly perpendicular to c, with 77% of its kinetic energy on I and 14% on Sn. Under 40 cm⁻¹ the fit can be off by tens of cm⁻¹, and can hide a weak instability. A mode can be low because its atoms are heavy, so these shares needn't show which atom is held most loosely.", "A separate calculation of its harmonic spectrum, by frozen waves, found no imaginary mode at its own wavevectors."]}, "run_times": {"this_property": ["Drawing of randomly displaced supercells: 1 s on 4 vCPUs (Intel Xeon).", "r²SCAN+rVV10 single point, 86 runs: from 7 s to 31 s (both of those: 45 atoms, 2 k-points) on 16 vCPUs, summing to 22 min.", "r²SCAN+rVV10 single point, 18 runs: from 21 s (27 atoms, 2 k-points) to 42 s (27 atoms, 4 k-points) on 4 vCPUs (Intel Xeon), summing to 9.5 min.", "r²SCAN DFPT permittivity and Born charges with their ground state (9 atoms, 36 k-points, further k-points of its own for the field's response): 18 s on 16 vCPUs (Intel Xeon).", "phono3py and FourPhonon, phonon Boltzmann transport with three-phonon scattering and randomly sampled four-phonon processes, after a fit of force constants to given forces (9 atoms, 1,331 three-phonon q-points): 4.7 min on 16 vCPUs (AMD EPYC).", "Together these used 7.8 vCPU-hours."]}}